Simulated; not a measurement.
{"series": "Loss of NCO from Zr(NCO)Z3 as a radical, in the gas", "what_changes": "the ligand Z, which stays", "about": "These values are gathered from the members' own records, and the series may have further members that aren't given here. A pair of members is compared in the methods that have both. The methods disagree on it if two put it in opposite orders, each by more than any stated margin, and it's otherwise too close to tell if one is within that margin. Signs are counted likewise. A percentage is null where the mean size is within the margin. Agreement between methods doesn't show that they're right.", "quantities": [{"quantity": "the reaction's enthalpy at 298 K, in kJ/mol", "methods_and_checks": ["Single points, in Gaussian bases, on PBE0-D3(BJ) structures, with shared vibrational and spin–orbit terms. CCSD(T) is in a triple-zeta basis, with MP2's correction to quadruple zeta. A member may never have been made. The check that follows covers only the members that are marked as within it. On 30 measured transition metals' bond enthalpies (nearly all to F, Cl or methyl, and none of them to Zr or Hf), ωB97M-V is off by a mean of 18 kJ/mol (4.8%), and passes the marks that were set beforehand."], "members": [{"member": "ZrCl3(NCO) (Z = Cl)", "ωB97M-V": 480.9, "PBE0-D3(BJ)": 483.4, "r²SCAN-D4": 481.0, "ωB97M(2)": 488.6, "CCSD(T)": 484.6}, {"member": "Zr(NCO)4 (Z = NCO, isocyanato)", "ωB97M-V": 493.7, "PBE0-D3(BJ)": 494.4, "r²SCAN-D4": 490.0, "ωB97M(2)": 500.2, "CCSD(T)": 497.1}, {"member": "Zr(NCO)(NMe2)3 (Z = NMe2, dimethylamido)", "ωB97M-V": 528.3, "PBE0-D3(BJ)": 518.5, "r²SCAN-D4": 512.3, "ωB97M(2)": 532.6, "CCSD(T)": 526.7}, {"member": "Zr(NCO)(OMe)3 (Z = OMe, methoxo)", "ωB97M-V": 505.4, "PBE0-D3(BJ)": 499.8, "r²SCAN-D4": 492.7, "ωB97M(2)": 508.6, "CCSD(T)": 505.6}], "agreement": {"margin": 4.0, "all methods": {"on_each_member's_sign": {"agree": 4, "disagree": 0}, "on_each_pair's_order": {"agree": 5, "disagree": 0, "too_close_to_tell": 1}}, "PBE0-D3(BJ) against ωB97M-V": {"on_each_member's_sign": {"agree": 4, "disagree": 0}, "on_each_pair's_order": {"agree": 6, "disagree": 0}, "mean_difference": -3.05, "mean_absolute_difference_as_percent_of_the_mean_size": 0.9, "mean_absolute_difference_in_changes_between_members_as_percent_of_their_mean_size": 28.1}, "r²SCAN-D4 against ωB97M-V": {"on_each_member's_sign": {"agree": 4, "disagree": 0}, "on_each_pair's_order": {"agree": 5, "disagree": 0, "too_close_to_tell": 1}, "mean_difference": -8.07, "mean_absolute_difference_as_percent_of_the_mean_size": 1.6, "mean_absolute_difference_in_changes_between_members_as_percent_of_their_mean_size": 37.2}, "ωB97M(2) against ωB97M-V": {"on_each_member's_sign": {"agree": 4, "disagree": 0}, "on_each_pair's_order": {"agree": 6, "disagree": 0}, "mean_difference": 5.43, "mean_absolute_difference_as_percent_of_the_mean_size": 1.1, "mean_absolute_difference_in_changes_between_members_as_percent_of_their_mean_size": 10.2}, "CCSD(T) against ωB97M-V": {"on_each_member's_sign": {"agree": 4, "disagree": 0}, "on_each_pair's_order": {"agree": 6, "disagree": 0}, "mean_difference": 1.43, "mean_absolute_difference_as_percent_of_the_mean_size": 0.4, "mean_absolute_difference_in_changes_between_members_as_percent_of_their_mean_size": 12.4}}}, {"quantity": "the length of the bond that breaks, in Å", "methods_and_checks": ["Relaxed in PBE0-D3(BJ), in the DFT code. On 33 measured gas-phase bond lengths, PBE0-D3(BJ) is off by a mean of 0.009 Å (0.5%), and passes the marks that were set beforehand."], "members": [{"member": "ZrCl3(NCO) (Z = Cl)", "PBE0-D3(BJ)": 2.001}, {"member": "Zr(NCO)4 (Z = NCO, isocyanato)", "PBE0-D3(BJ)": 2.021}, {"member": "Zr(NCO)(NMe2)3 (Z = NMe2, dimethylamido)", "PBE0-D3(BJ)": 2.102}, {"member": "Zr(NCO)(OMe)3 (Z = OMe, methoxo)", "PBE0-D3(BJ)": 2.078}]}]}